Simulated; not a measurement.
{"guest": "Ge", "face": "δ-Ni₂Si(100)", "about": "Ge in place of Si, from the face inwards. That bears on whether it gathers at the face of a growing film of Ni2Si, or is buried in it. The face was cut from the crystal with a = 5.02, b = 3.71, c = 7.04 Å, with Ni outermost.", "method": "Plane-wave PAW DFT in VASP 6.6.1, with its usual datasets at 450 eV. rev-vdW-DF2 made the structures, from the proposals of the learned potential PET-MAD. RPBE, BEEF-vdW and r²SCAN+rVV10 are single points on those, with all lengths scaled to each one's own lattice. The face is an ideal one, in a small cell with no other defect, and energies are electronic unless they say otherwise. The slab is Ni40Si20, 11.9 Å thick with its lowest 24 atoms held, in a cell of 0.52 nm² by 25.6 Å. Its k-mesh is 3×3 for structures and 4×5 shifted for energies, which are extrapolated from a Gaussian smearing of 0.2 eV, and have a dipole correction. The slab's runs have no spin, and each state was tested for a magnet from one start in rev-vdW-DF2. As the clean slab relaxed, an atom moved by 0.44 Å from the ideal cut. Against rev-vdW-DF2's, lengths are +1.2% in RPBE, +0.7% in BEEF-vdW, -0.9% in r²SCAN+rVV10. The guest is counted from solid Ge, and the atom that it replaces from solid Si, which needn't be in equilibrium with this compound.", "search": "One Si atom was replaced in each of 3 of its planes. At each site, PET-MAD relaxed 32 starts up to 1.5 Å off the site, and DFT the lowest one or two that stayed within 2.4 Å of it and left the other atoms on theirs. Any structure in which whole planes of the film had slid was set aside, even if lower, since these values are for the unfaulted film. The guest may be lower between the atoms, on top of the face, or where a neighbour has filled the site, none of which is sought here, and nor is any barrier.", "known_errors": ["Our check against measurements, mostly quoted ones, had only lone atoms in pure metals, with no halogen and only two on a lattice site. It added the interstitials' zero-point energies. For the deepest H's energy against the enthalpy of solution in the bulk, in 14 cases (H), rev-vdW-DF2 was off by a mean 0.11 eV (24% of their mean size), and by 21% in the changes between them, which met our mark. The first figure is 42% in RPBE, 52% in BEEF-vdW and 23% in r²SCAN+rVV10. For the face's state against the deepest, beside the enthalpy of segregation, in 15 cases (C, S, Si and H), rev-vdW-DF2 was off by a mean 0.29 eV (23% of their mean size), and by 56% in the changes between them, which missed our mark. The first figure is 25% in RPBE, 25% in BEEF-vdW and 30% in r²SCAN+rVV10. Those on a lattice site were off by 0.70 eV (50%) and 0.75 eV (79%), against measurements that we had marked beforehand as weak.", "In random samples, the differences between a case's states and tops moved by a mean 0.01 eV (1% of their mean size) and at most 0.10 eV, in 174 cases, with two more k-points each way in rev-vdW-DF2. Lone atoms' formation energies then moved by a mean 0.01 eV (1% of their mean size) and at most 0.14 eV, in 171 cases. The Bader charges' grid wasn't tested.", "Our DFT code, a second code with its own datasets, differed on the energies between states and tops by a mean 0.02 eV (1% of their mean size) and at most 0.14 eV, in 122 cases, and in r²SCAN+rVV10 by a mean 0.02 eV (1% of their mean size) and at most 0.15 eV, in 122 cases. It didn't repeat the formation energies.", "On lattice sites, a larger slab moved those differences in rev-vdW-DF2 by a mean 0.11 eV (13% of their mean size) and at most 0.53 eV, in 18 cases, and the formation energies by a mean 0.09 eV (5% of their mean size) and at most 0.59 eV, in 20 cases.", "Between the atoms, a larger slab moved those differences in rev-vdW-DF2 by a mean 0.08 eV (4% of their mean size) and at most 0.37 eV, in 9 cases, and the formation energies by a mean 0.05 eV (4% of their mean size) and at most 0.20 eV, in 9 cases.", "With three times the starts, on the same potential, 1 of 119 states and 1 of 15 tops were new or over 0.05 eV lower."], "sites": [{"site_under_the_outermost_atoms_Å": 0.6, "the_guest_lies": "in the site", "formation_energy_eV": {"rev-vdW-DF2": 0.2, "RPBE": 0.25, "BEEF-vdW": 0.21, "r²SCAN+rVV10": 0.24, "range": "0.05 eV, 22% of their mean size", "signs": "agree"}, "energy_over_that_at_3.5_Å_eV": {"rev-vdW-DF2": -0.55, "RPBE": -0.54, "BEEF-vdW": -0.58, "r²SCAN+rVV10": -0.56, "range": "0.04 eV, 7% of their mean size", "signs": "agree"}, "in_rev-vdW-DF2": {"move_off_the_site_Å": 0.53, "height_over_the_clean_face's_outermost_atoms_Å": -0.07, "nearest_neighbours_Å": {"Ni": [2.32, 2.32, 2.32, 2.32, 2.48]}, "bader_charge_e": 0.15, "largest_move_of_a_film_atom_Å": 0.1, "it_and_its_neighbours_Å": "Ge 0.00 0.00 -0.07; Ni -2.02 1.14 0.02; Ni -0.20 -2.31 0.02; Ni 0.29 2.22 -0.68; Ni 2.00 -1.02 -0.68; Ni -1.94 -1.02 -1.23"}}, {"site_under_the_outermost_atoms_Å": 3.1, "the_guest_lies": "in the site", "formation_energy_eV": {"rev-vdW-DF2": 0.75, "RPBE": 0.79, "BEEF-vdW": 0.79, "r²SCAN+rVV10": 0.8, "range": "0.05 eV, 6% of their mean size", "signs": "agree"}, "energy_over_that_at_3.5_Å_eV": {"rev-vdW-DF2": 0.01, "RPBE": 0.0, "BEEF-vdW": 0.0, "r²SCAN+rVV10": 0.0, "range": "0.01 eV, of values near zero", "signs": "too near zero to tell"}, "in_rev-vdW-DF2": {"move_off_the_site_Å": 0.0, "height_over_the_clean_face's_outermost_atoms_Å": -3.07, "nearest_neighbours_Å": {"Ni": [2.34, 2.34, 2.35, 2.37, 2.39, 2.39, 2.4, 2.5, 2.65, 2.65]}, "bader_charge_e": 0.22, "largest_move_of_a_film_atom_Å": 0.07, "it_and_its_neighbours_Å": "Ge 0.00 0.00 -3.07; Ni -1.93 1.11 -3.80; Ni -0.17 -2.22 -3.80; Ni 2.07 1.09 -2.95; Ni -2.00 -1.05 -2.34; Ni 1.53 -1.32 -1.79; Ni -0.23 2.01 -1.79; Ni -0.28 -0.15 -5.45; Ni -0.33 -0.17 -0.60; Ni 2.06 -1.03 -4.39; Ni 0.32 2.28 -4.39"}}, {"site_under_the_outermost_atoms_Å": 3.5, "the_guest_lies": "in the site", "formation_energy_eV": {"rev-vdW-DF2": 0.74, "RPBE": 0.79, "BEEF-vdW": 0.79, "r²SCAN+rVV10": 0.8, "range": "0.06 eV, 8% of their mean size", "signs": "agree"}, "in_rev-vdW-DF2": {"move_off_the_site_Å": 0.05, "height_over_the_clean_face's_outermost_atoms_Å": -3.48, "nearest_neighbours_Å": {"Ni": [2.32, 2.33, 2.36, 2.36, 2.41, 2.41, 2.46, 2.53, 2.53]}, "bader_charge_e": 0.21, "largest_move_of_a_film_atom_Å": 0.11, "it_and_its_neighbours_Å": "Ge 0.00 0.00 -3.48; Ni -0.42 -0.22 -1.21; Ni 2.05 1.08 -3.76; Ni -0.28 -2.27 -2.92; Ni -2.03 1.05 -2.92; Ni -0.36 1.95 -4.85; Ni 1.41 -1.39 -4.85; Ni -2.02 -1.07 -4.39; Ni 1.97 -1.11 -2.34; Ni 0.20 2.25 -2.34"}}], "doubts": ["Some of these results are doubtful; see the notes after them."], "notes_on_the_results": {"doubts": ["The clean slab may be a magnet, as its test with spin gave no usable energy."]}, "run_times": ["rev-vdW-DF2 single points on a crystal at several volumes in VASP, 3 runs (2 to 12 atoms): 395 to 1,033 s each on 16 vCPUs (AMD EPYC).", "RPBE single points on a crystal at several volumes in VASP, 3 runs (2 to 12 atoms): 23 to 621 s each on 16 vCPUs (AMD EPYC).", "BEEF-vdW single points on a crystal at several volumes in VASP, 3 runs (2 to 12 atoms): 395 to 1,097 s each on 16 vCPUs (AMD EPYC).", "r²SCAN+rVV10 single points on a crystal at several volumes in VASP, 3 runs (2 to 12 atoms): 207 to 1,146 s each on 16 vCPUs (AMD EPYC).", "a search with the learned potential PET-MAD, 4 runs (60 atoms): 49 to 66 s each on 16 vCPUs (AMD EPYC).", "rev-vdW-DF2 relaxation of a slab in VASP, with the learned potential PET-MAD choosing the steps, 5 runs (60 atoms): 520 to 1,276 s each on 16 vCPUs (AMD EPYC, Intel Xeon).", "rev-vdW-DF2 single point on a slab in VASP, with Bader's charges by critic2, 4 runs (60 atoms): 433 to 540 s each on 16 vCPUs (AMD EPYC, Intel Xeon).", "RPBE, BEEF-vdW and r²SCAN+rVV10 single points on a slab in VASP, 4 runs (60 atoms): 2,083 to 3,356 s each on 16 vCPUs (AMD EPYC, Intel Xeon).", "rev-vdW-DF2 test for spin in VASP, 4 runs (60 atoms): 4,755 to 7,494 s each on 16 vCPUs (AMD EPYC)."]}